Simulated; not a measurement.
{"formula": "SrCaGa", "space_group": "Pnma", "property": "magnetic ground state among collinear orders", "method": {"name": "r²SCAN", "program": "dft", "known_error": "On metals with no moment on V to Ni or in an f shell in our tests, it told rightly whether a magnet has a net moment or is an antiferromagnet in 4 of 7, gave moments to 7 of 18 that have no magnetic order, and made weak magnets' moments several times too large. Its competing phases and elements may have used one too. Put on one zero, their energies agreed within 0.13 meV per atom in nine of ten, but about one magnetic run in fifty ended in another state."}, "notes": ["The moments are spins alone, and a site's is that within a sphere whose radius is about 0.4 of its atom's shortest bond."], "caution": "Some of these results are doubtful; see the notes after them.", "values": {"magnetic_order": "ferromagnetic", "kind_of_order_is_decided_in_this_method": true, "net_moment_μB_per_formula_unit": 0.93, "magnetisation_T": 0.11, "site_moments_μB": {"Sr": 0.07, "Ca": 0.09, "Ga": 0.34}, "spin_polarisation_at_fermi_level_percent": -52, "list_of_orders": [{"order": "parallel spins", "energy_meV_per_magnetic_atom": 0}, {"order": "spins opposed in half of the Ga–Ga pairs at 4.88 Å, none at 5.01 Å and none at 5.13 Å (0.2 μB on Ga)", "energy_meV_per_magnetic_atom": 13.0}, {"order": "spins opposed in half of the Ga–Ga pairs at 4.88 Å, none at 5.01 Å and half at 5.13 Å (0.2 μB on Ga)", "energy_meV_per_magnetic_atom": 14.0}, {"order": "spins opposed in none of the Ga–Ga pairs at 4.88 Å, all at 5.01 Å and half at 5.13 Å (0.2 μB on Ga)", "energy_meV_per_magnetic_atom": 18.0}, {"order": "spins opposed in all of the Ga–Ga pairs at 4.88 Å, none at 5.01 Å and none at 5.13 Å (0.2 μB on Ga)", "energy_meV_per_magnetic_atom": 20}]}, "structure": {"cell": {"a": 8.285, "b": 5.012, "c": 9.58}, "sites": [["Sr", "4c", 0.0258, 0.25, 0.1755], ["Ca", "4c", 0.1449, 0.25, 0.5701], ["Ga", "4c", 0.2655, 0.25, 0.8844]], "relaxed_in": "r²SCAN", "starting_structure": "a calculated one from the Alexandria database"}, "ground_state": {"method": "r²SCAN", "program": "dft", "energy_above_hull_meV_per_atom": 22}, "notes_on_the_results": {"notes": ["By their coarse meshes of k-points, the list's energies can be several meV off.", "The polarisation is averaged over about 0.1 eV, and is negative since it favours the minority spin.", "DFT often gives a metal weak moments that the real one lacks, so this one's may not be real.", "This is the lowest state found from 11 collinear starts. The list's distances and energies, per Ga, are from rougher runs with fewer k-points, on the structure relaxed from parallel spins. With the two compared states relaxed and with the full k-points, the best other state of short period (spins opposed in half of the pairs at 4.88 Å, none at 5.01 Å and half at 5.13 Å) lies 5.7 meV per Ga higher. An order that turns over less often, as with two layers up and two down, or unevenly, as with one spin in four, lies closer to parallel spins, at +4.0 meV per Ga with the full k-points, but isn't counted as the best other state. The list leaves out further states, from +18.7 up.", "The best other state, which lay at +14.0 meV per Ga in the rougher runs, has relaxed into a structure that differs from the ground state's by a strain of up to 3.3% and shifts of up to 0.05 Å. A start with parallel spins that is relaxed from there reaches no clearly lower form.", "It isn't a half-metal: the majority spin has a gap of 0.41 eV, but the Fermi level lies 0.15 eV below it."]}}